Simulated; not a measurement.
{"formula": "Y2Cu4AlSi3", "space_group": "P-4m2", "property": "plasma frequency and Fermi velocity", "method": {"name": "r²SCAN", "program": "The DFT code and BoltzTraP2 26.3.1", "known_error": "In our tests on 28 metals, its plasma frequencies missed the measured ones by 13% in the median and were mostly too high, most of all in the magnets Fe and FeSn, at 1.7 and 2.6 times the measured."}, "notes": ["BoltzTraP2 interpolated the bands from 315 irreducible k-points. The sums over the Fermi surface are at 300 K, without spin–orbit coupling. The plasma frequency is Drude's, unscreened. All electrons are taken to have one mean free path λ, which isn't calculated. Correlations that make electrons heavier are left out."], "values": {"plasma_frequency_eV": 4.73, "rms_fermi_velocity_1e5_m_per_s": 6.8, "resistivity_times_mean_free_path_1e-16_ohm_m2": 15.7, "lowest_plasma_frequency_eV": 4.26, "highest_plasma_frequency_eV": 4.94, "resistivity_times_mean_free_path_along_best_axis_1e-16_ohm_m2": 14.4, "resistivity_times_mean_free_path_along_worst_axis_1e-16_ohm_m2": 19.0}, "structure": {"cell": {"a": 3.948, "c": 10.15}, "sites": [["Y", "2g", 0, 0.5, 0.2408], ["Cu", "1a", 0, 0, 0], ["Cu", "1b", 0.5, 0.5, 0], ["Cu", "2g", 0, 0.5, 0.6396], ["Al", "1c", 0.5, 0.5, 0.5], ["Si", "1d", 0, 0, 0.5], ["Si", "2g", 0, 0.5, 0.8687]], "relaxed_in": "r²SCAN", "starting_structure": "a calculated one from the Alexandria database"}, "ground_state": {"method": "r²SCAN", "program": "dft", "energy_above_hull_meV_per_atom": 10, "magnetic_order": "none"}, "notes_on_the_results": {"notes": ["The plasma frequency is 4.94 eV in the ab plane and 4.26 along c, with a root mean square of 4.73. On their own k-mesh, these sums have 0.29 states per eV and atom at the Fermi level.", "The resistivity times λ is 14.4 × 10⁻¹⁶ Ω m² in the ab plane and 19.0 along c, with a harmonic mean of 15.7."]}, "run_times": {"this_property": ["r²SCAN single point with band energies (10 atoms, 294 k-points, bands at 56 k-points): 20 s on 4 vCPUs (AMD EPYC).", "r²SCAN single point with band energies, 4 runs (10 atoms, 294 k-points): from 11 s (bands at 140 k-points) to 20 s (bands at 320 k-points) on 16 vCPUs (AMD EPYC), summing to 62 s.", "BoltzTraP2, band interpolation and Boltzmann transport, 3 runs (10 atoms, 5 bands): from 6 s (315 irreducible k-points) to 7 s (140 irreducible k-points) on 4 vCPUs (AMD EPYC), summing to 20 s.", "Together these used 19 vCPU-minutes."]}}